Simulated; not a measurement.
{"formula": "CdGaSbSe", "space_group": "R3m", "property": "refractive index and optical absorption", "method": {"name": "r²SCAN+rVV10 by independent particles, moved to HSE06's gap, without excitons, local fields, phonons or spin–orbit coupling", "program": "dft", "known_error": "In our tests on 54 crystals with direct gaps over 1.2 eV, it missed the refractive index measured below the gap by 3% on average, while Abbe numbers were about a quarter too high, and absorption near the edge was often only half the measured."}, "notes": ["If p, d or f levels of Sb form a band edge, spin–orbit coupling mixes them, which can shrink the spread between polarisations.", "The remaining notes are on the crystal's structure and ground state.", "Without spin–orbit coupling, a narrow gap in r²SCAN+rVV10 of a compound of Sb, Te, Hg or Tl can be too wide as well as too narrow.", "With spin–orbit coupling a gap in r²SCAN+rVV10 is usually too narrow, so it needn't be nearer the real one than the gap without."], "caution": "Some of these results are doubtful; see the notes after them.", "values": {"refractive_index_at_long_wavelengths": 3.08, "electronic_permittivity": 9.49, "refractive_index_at_589_nm": 3.43, "refractive_index_at_589_nm_by_polarisation": {"across c": 3.44, "along c": 3.42}, "birefringence_at_long_wavelengths": 0.144, "birefringence_at_589_nm": 0.022, "abbe_number": null, "onset_of_direct_absorption_at_1_per_μm_eV": 1.08, "onset_above_band_gap_eV": 0.11, "onset_of_direct_absorption_at_10_per_μm_eV": 2.25, "direct_absorption_at_589_nm_per_μm": 9.6, "efficiency_of_an_ideal_solar_cell_0.5_μm_thick_by_direct_absorption_percent": 26.6}, "structure": {"cell": {"a": 4.305, "c": 21.24}, "sites": [["Cd", "3a", 0, 0, 0], ["Ga", "3a", 0, 0, 0.4956], ["Sb", "3a", 0, 0, 0.8692], ["Se", "3a", 0, 0, 0.3799]], "relaxed_in": "r²SCAN+rVV10", "starting_structure": "a guess, made by putting other elements into a structure that a learned potential had relaxed, and scaling its cell"}, "ground_state": {"method": "r²SCAN+rVV10", "program": "dft", "energy_above_hull_meV_per_atom": 13, "magnetic_order": "none"}, "notes_on_the_results": {"notes": ["Every transition is moved up by 0.36 eV, which makes the least direct gap 0.97 eV, as in HSE06. That is also its band gap.", "The transition across r²SCAN+rVV10's least direct gap, at Γ, is allowed: its Kane energy 2|p|²/m is 6.8 eV, as a mean over polarisations (10 across c and 0.00 along c). That is summed over the 2 transitions within about 0.03 eV of the lowest.", "Some polarisation reaches 1 per μm at 1.02 eV, and at 1.50 eV all of them do, a spread of 0.49 eV. By axis, it is first reached at 1.02 eV across c and 1.50 eV along c.", "Up to 8 eV, the mean ε₂, smoothed, has peaks of 11 at 3.8 eV and 12 at 4.8 eV.", "Light of 589 nm lies above the direct gap, so the index there is the real part of a complex one, which we haven't tested and which can change fast with the wavelength. The mean index rises by 0.2273 from 656 to 486 nm, for an Abbe number of 10.7, which doesn't count, since the crystal absorbs at or near those wavelengths.", "Sunlight (AM1.5G) offers 50.0 mA/cm² above the band gap of 0.97 eV, of which a film 500 nm thick on a mirror, with no reflection at its front, absorbs 42.8. With only the radiative loss of a perfect absorber with that gap, a film's efficiency would be 26.6%.", "Spin–orbit coupling, which is left out, narrows the least direct gap by 0.23 eV, and may move the onsets by as much. The absorption at 589 nm could then be much stronger.", "The onsets share the error of HSE06's gap. In our tests on 27 semiconductors to which it gave under 1 eV, HSE06 missed the measured gap by 0.2 eV on average."]}, "run_times": {"this_property": ["HSE06 single point with band energies (4 atoms, 196 k-points, bands at 3 k-points): 49 s on 16 vCPUs (AMD EPYC).", "r²SCAN+rVV10 single point with independent-particle optics, 2 runs (4 atoms, 256 k-points): 8 s (1 k-point for the optics, 8 empty bands) and 2.8 min (21 empty bands) on 4 vCPUs (AMD EPYC).", "Together these used 25 vCPU-minutes."]}}